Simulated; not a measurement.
{"formula": "Li4Fe5Sb3O16", "space_group": "Cm", "property": "Mössbauer parameters", "of": {"nucleus": "57Fe"}, "method": {"name": "r²SCAN", "program": "dft", "known_error": ""}, "notes": ["The parameters are for atoms at rest. Velocities are for the γ ray of 14.41 keV. They are calculated without the U, on the structure and in the magnetic order that r²SCAN+U gave. The splitting has the sign of eQVzz, for the excited level's tabulated quadrupole moment Q of +160 mb (Stone, IAEA, INDC(NDS)-0833, 2021). A site's number counts its element's sites in the structure's order.", "The isomer shift is against α-iron, at room temperature, from the density at the nucleus by a straight line that is fitted to the measured shifts of 37 sites. It puts iron(III) oxides about 0.1 mm/s too high, and high-spin iron(II) salts as much too low. A negative field opposes the moment. The field isn't given as a value for a crystal with a gap, or with O, S, F, Cl or Br, since in high-spin iron(III) salts the functional gives only about 55% of the measured one, and in high-spin iron(II) salts the orbital and dipolar parts, which are left out, can cancel most of it.", "Spin–orbit coupling is left out, which can move the gradients at and beside Sb. In our tests it moved some heavy elements' by next to nothing, and Bi's in Bi₂Se₃ by over half.", "The gradients are those of the magnetic state, whose order, uneven filling of the orbitals or slight distortion can give a site a gradient or an asymmetry that the structure's symmetry forbids.", "The remaining notes are on the crystal's structure and ground state.", "In our tests on oxides, the gap in r²SCAN with a U missed measured ones by 0.5 eV on average, and was about as often too wide as too narrow.", "r²SCAN+U can choose the wrong magnetic order, or give one to a crystal that really has none."], "caution": "Some of these results are doubtful; see the notes after them.", "structure": {"cell": {"a": 10.542, "b": 6.045, "c": 9.683, "beta": 90.21}, "sites": [["Li", "2a", 0, 0, 0], ["Li", "2a", 0.0048, 0, 0.5102], ["Li", "2a", 0.331, 0, 0.6199], ["Li", "2a", 0.6659, 0, 0.1048], ["Fe", "2a", 0.1561, 0, 0.2855], ["Fe", "2a", 0.3139, 0, -0.0004], ["Fe", "2a", 0.6442, 0, 0.5154], ["Fe", "4b", 0.077, 0.2566, 0.7879], ["Sb", "2a", 0.8216, 0, 0.7892], ["Sb", "4b", 0.405, 0.2467, 0.2845], ["O", "2a", 0.156, 0, 0.9056], ["O", "2a", 0.3316, 0, 0.3998], ["O", "2a", 0.4764, 0, 0.164], ["O", "2a", 0.5125, 0, 0.6718], ["O", "2a", 0.6624, 0, 0.9025], ["O", "2a", 0.8295, 0, 0.3964], ["O", "2a", 0.9798, 0, 0.1796], ["O", "2a", 0.9889, 0, 0.694], ["O", "4b", 0.059, 0.2419, 0.3962], ["O", "4b", 0.2382, 0.2742, 0.6723], ["O", "4b", 0.2585, 0.2268, 0.1605], ["O", "4b", 0.4077, 0.2613, 0.905]], "relaxed_in": "r²SCAN+U (U = 2.5 eV on Fe)", "starting_structure": "a calculated one from the Materials Project"}, "values": {"sites": {"Fe1": {"isomer_shift_mm_per_s": 0.9, "quadrupole_splitting_mm_per_s": 2.71, "Vzz_1e21_V_per_m2": 15.8, "asymmetry": 0.41, "Vzz_axis": "along b", "contact_hyperfine_field_T": null, "spin_moment_in_atomic_sphere_μB": 3.49}, "Fe2": {"isomer_shift_mm_per_s": 0.58, "quadrupole_splitting_mm_per_s": -0.57, "Vzz_1e21_V_per_m2": -3.14, "asymmetry": 0.72, "Vzz_axis": "towards a neighbouring O", "contact_hyperfine_field_T": null, "spin_moment_in_atomic_sphere_μB": 3.77}, "Fe3": {"isomer_shift_mm_per_s": 0.97, "quadrupole_splitting_mm_per_s": 2.11, "Vzz_1e21_V_per_m2": 12.7, "asymmetry": 0.07, "Vzz_axis": "towards a neighbouring O", "contact_hyperfine_field_T": null, "spin_moment_in_atomic_sphere_μB": 3.57}, "Fe4": {"isomer_shift_mm_per_s": 0.52, "quadrupole_splitting_mm_per_s": 0.48, "Vzz_1e21_V_per_m2": 2.78, "asymmetry": 0.43, "Vzz_axis": "at 62° to its shortest bond (to O)", "contact_hyperfine_field_T": null, "spin_moment_in_atomic_sphere_μB": 3.8}}, "mean_isomer_shift_mm_per_s": 0.7}, "ground_state": {"method": "r²SCAN+U", "program": "dft", "energy_above_hull_meV_per_atom": 62, "magnetic_order": "ferrimagnetic", "kind_of_order_is_decided_in_this_method": false}, "notes_on_the_results": {"notes": ["At Fe1 the calculation gives a contact hyperfine field of −25.5 T.", "At Fe2 the calculation gives a contact hyperfine field of −27.4 T.", "At Fe3 the calculation gives a contact hyperfine field of −27.1 T.", "At Fe4 the calculation gives a contact hyperfine field of −24.7 T.", "By Löwdin's projections, Fe1's d orbitals hold 6.22 electrons, and dxy + dx²−y² − (dxz + dyz)/2 − dz² is +0.75, with z along the axis of Vzz; Fe2's d orbitals hold 5.86 electrons, and dxy + dx²−y² − (dxz + dyz)/2 − dz² is −0.06, with z along the axis of Vzz; Fe3's d orbitals hold 6.11 electrons, and dxy + dx²−y² − (dxz + dyz)/2 − dz² is +0.61, with z along the axis of Vzz. These counts move charge from anions to cations, so they compare only between sites with like neighbours, and to about 0.03 electron. A positive imbalance makes Vzz more positive, but uneven p orbitals, which aren't counted, often outweigh it.", "By the DFT code in r²SCAN the crystal is a metal, with moments of up to 3.80 μB, so these values are of another state than the DFT code's in r²SCAN+U.", "The remaining notes are on the crystal's structure and ground state.", "The magnetic order is undecided, since the lowest states are too close to rank with confidence.", "The electrons with a U may settle in several states, and this is the lowest that a search found in this cell."]}, "run_times": {"this_property": ["r²SCAN single point, 3 runs (28 atoms, spin-polarised): from 51 s (36 k-points) to 6.3 min (320 k-points) on 16 vCPUs (Intel Xeon), summing to 12 min.", "r²SCAN single point with electric field gradients, 2 runs (28 atoms, spin-polarised): 2.4 min (180 k-points) and 4.4 min (360 k-points) on 16 vCPUs (Intel Xeon).", "Together these used 4.9 vCPU-hours."]}}